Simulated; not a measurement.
{"formula": "MnAuBr4", "space_group": "P-1", "property": "altermagnetism and spin splitting", "method": {"name": "r²SCAN+U+rVV10 (U = 1.7 eV on Mn)", "program": "dft", "known_error": "Its classing of a given order agreed with a second analysis for all 137 antiferromagnets in our tests, so it is as sure as the calculated order and structure."}, "notes": ["The values leave out spin–orbit coupling.", "The remaining notes are on the crystal's structure and ground state.", "r²SCAN+U+rVV10 can choose the wrong magnetic order, or give one to a crystal that really has none."], "caution": "The crystal's structure or ground state is in some doubt; see the notes after the results.", "structure": {"cell": {"a": 6.607, "b": 6.671, "c": 7.894, "alpha": 94.34, "beta": 92.13, "gamma": 103.59}, "sites": [["Mn", "2i", 0.2378, 0.0073, 0.3812], ["Au", "2i", 0.2519, 0.4938, 0.1367], ["Br", "2i", 0.0218, 0.7405, 0.1148], ["Br", "2i", 0.0337, 0.7742, 0.6023], ["Br", "2i", 0.458, 0.2309, 0.1521], ["Br", "2i", 0.4918, 0.2342, 0.6404]], "relaxed_in": "r²SCAN+U+rVV10 (U = 1.7 eV on Mn)", "starting_structure": "a calculated one from the Alexandria database"}, "values": {"is_altermagnet": false, "largest_spin_moment_within_a_sphere_μB": 4.42}, "ground_state": {"method": "r²SCAN+U+rVV10", "program": "dft", "energy_above_hull_meV_per_atom": 79, "magnetic_order": "antiferromagnetic"}, "notes_on_the_results": {"notes": ["In the calculated order, spins are parallel out to 3.70 Å, and opposed in all of the Mn–Mn pairs at 3.90 Å. The real crystal's pattern can be another.", "It isn't an altermagnet, since a translation takes one spin's atoms to the other's, which makes the two spins' bands the same at every k-point. None of the orders that were searched is one.", "The remaining notes are on the crystal's structure and ground state.", "The crystal's relaxation began in space group C2/c with 12 atoms in the primitive cell, and didn't keep that symmetry.", "The crystal has moments on Au, which has no U, and in our tests on such compounds the gap in r²SCAN+U+rVV10 was typically a third of HSE06's."]}}